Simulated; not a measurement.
{"formula": "SrPbBr4", "space_group": "C2/m", "property": "spin–orbit splittings at the band edges", "method": {"name": "r²SCAN with spin–orbit coupling", "program": "dft", "known_error": "In our tests on 11 semiconductors with no atom heavier than tellurium, r²SCAN's split-off energies were typically 5% under the measured ones (in Carrier and Wei, arXiv:cond-mat/0403409), while its gaps are usually too narrow, and its spin splittings have had only one test against measurement (Sakano et al., arXiv:1205.3005)."}, "notes": ["The bands, and so the gap, were made self-consistent with spin–orbit coupling, with no atom moved.", "The crystal has an inversion, which with time reversal keeps every level twofold, so no band's spins are split.", "Coordinates of k are in the reciprocal axes of the conventional cell.", "The remaining notes are on the crystal's structure and ground state.", "Without spin–orbit coupling, the gap in r²SCAN+rVV10 of a halide of Tl or Pb is typically about 10% too narrow.", "With spin–orbit coupling a gap in r²SCAN+rVV10 is usually too narrow, so it needn't be nearer the real one than the gap without."], "structure": {"cell": {"a": 14.62, "b": 4.475, "c": 7.766, "beta": 122.17}, "sites": [["Sr", "2a", 0, 0, 0], ["Pb", "2d", 0, 0.5, 0.5], ["Br", "4i", 0.1307, 0, 0.4646], ["Br", "4i", 0.371, 0, 0.0388]], "relaxed_in": "r²SCAN+rVV10", "starting_structure": "a calculated one from the Alexandria database"}, "values": {"r²SCAN_gap_without_the_coupling_eV": 3.48, "r²SCAN_gap_with_the_coupling_eV": 2.95, "valence_top_at": "near k = (0, 0.33, 0)", "conduction_bottom_at": "zone-boundary point k = (1, 0, 0)", "valence_spin_splitting_meV": 0, "valence_spin_splitting_coefficient_α_eV_Å": 0, "conduction_spin_splitting_meV": 0, "conduction_spin_splitting_coefficient_α_eV_Å": 0}, "ground_state": {"method": "r²SCAN+rVV10", "program": "dft", "energy_above_hull_meV_per_atom": 50, "magnetic_order": "none"}, "notes_on_the_results": {"notes": ["Without the coupling, the conduction edge at the zone-boundary point k = (1, 0, 0) has three levels within 1.34 eV. With it, the second pair of levels there lies 1.60 eV higher than the first, and the third 2.12 eV higher. The closest fit to one threefold level has a split-off energy of 1.38 eV. That doesn't count as a value, since levels so far apart may be unrelated, and fit by chance.", "Without the coupling, the valence edge isn't a threefold level that lies clear of the other bands, so it gets no split-off energy."]}, "run_times": {"this_property": ["r²SCAN single point, 2 runs (6 atoms): 5 s (45 k-points) and 11 s (189 k-points) on 4 vCPUs (AMD EPYC).", "r²SCAN single point with band energies, 3 runs (6 atoms, 45 k-points): from 5 s (bands at 27 k-points) to 11 s (bands at 112 k-points) on 4 vCPUs (AMD EPYC), summing to 23 s.", "r²SCAN+SOC single point with band energies (6 atoms, 45 k-points, with a search for the band edges over many further k-points): 7 s on 16 vCPUs (AMD EPYC).", "Together these used 4.5 vCPU-minutes."]}}